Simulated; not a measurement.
{"formula": "MgNiPt2O6", "space_group": "Cmmm", "property": "band gap", "method": {"name": "HSE06, without phonons or spin–orbit coupling, but for the values that name the coupling", "program": "dft", "known_error": "In our tests on eight compounds of Cr, Fe, Co or Ni without moments, HSE06's gap was always wider than the measured one, by 0.5 to 2.3 eV, about as much as it lay above plain r²SCAN's."}, "notes": ["If this gap lies between the filled and the empty d levels of Ni, HSE06 may overstate it, since in pyrite it sets such levels over 1 eV farther apart than GW does (Zhang and Jiang, 2021, Front. Chem. 9, 747972).", "HSE06's band edges were sought on its k-mesh, at points where the ground state's bands lie at or near their edges, and where its own levels pointed to a narrower gap. So a place that symmetry doesn't fix is usually taken from those bands, and is only rough.", "Coordinates of k are in the reciprocal axes of the conventional cell."], "values": {"band_gap_eV": 2.68, "gap_type": "indirect", "valence_top_at": "zone-boundary point k = (0, 1, 0.5)", "conduction_bottom_at": "near k = (0, 1, 0.33)", "least_direct_gap_eV": 2.78, "least_direct_gap_at": "zone-boundary point k = (0, 1, 0.5)", "band_gap_with_spin_orbit_eV": 2.69}, "structure": {"cell": {"a": 6.905, "b": 9.739, "c": 3.148}, "sites": [["Mg", "2a", 0, 0, 0], ["Ni", "2b", 0.5, 0, 0], ["Pt", "4f", 0.25, 0.25, 0.5], ["O", "4j", 0, 0.1436, 0.5], ["O", "8p", 0.1988, 0.3744, 0]], "relaxed_in": "r²SCAN+U (U = 2.4 eV on Ni)", "starting_structure": "a calculated one, made by putting other elements into a structure from the Materials Project or the Crystallography Open Database and relaxing it with the learned potential PET-OMat"}, "ground_state": {"method": "r²SCAN+U", "program": "dft", "energy_above_hull_meV_per_atom": 16, "band_gap_eV": 1.53, "band_gap_with_spin_orbit_eV": 1.56, "magnetic_order": "none"}, "notes_on_the_results": {"notes": ["The gap with spin–orbit coupling is HSE06's, plus the 0.01 eV that the coupling adds to the gap in r²SCAN on this structure."]}, "run_times": {"this_property": ["HSE06 single point with band energies (10 atoms, 105 k-points, bands at 7 k-points): 15 s on 16 vCPUs (AMD EPYC).", "r²SCAN single point, 2 runs (10 atoms): 9 s (105 k-points) and 14 s (384 k-points) on 4 vCPUs (AMD EPYC).", "r²SCAN single point with band energies (10 atoms, 240 k-points, bands at 197 k-points): 7 s on 16 vCPUs (AMD EPYC).", "r²SCAN single point with band energies, 2 runs (10 atoms, 240 k-points): 13 s (bands at 25 k-points) and 14 s (bands at 20 k-points) on 4 vCPUs (AMD EPYC).", "r²SCAN+SOC single point with band energies (10 atoms, 144 k-points, with a search for the band edges over many further k-points): 11 s on 16 vCPUs (AMD EPYC).", "Together these used 12 vCPU-minutes.", "Of these, the runs added for a hybrid functional (methods run: HSE06) used 4.0 vCPU-minutes.", "Of these, the runs added for a study of the band edges with spin–orbit coupling (methods run: r²SCAN, r²SCAN+SOC) used 8.1 vCPU-minutes.", "A calculation may also rest on runs that weren't added for it."]}}